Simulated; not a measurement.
{"step": "Rh(CH2CHCHCH2)(Cp)* → Rh(CH2CHCHCH2)* + (Cp)*", "covered_by": "CO*, 12 in the cell, or 7.6 a nm²", "abbreviations": {"Cp": "cyclopentadienyl, C5H5"}, "face": "Rh(111)", "about": "Part of a network of reactions for the thermal atomic layer deposition of Rh on itself. The slab was cut from the crystal at rev-vdW-DF2's lattice (a = 3.811 Å), and is 6.6 Å thick, with its lowest 50% of atoms held. In rev-vdW-DF2's tests of this slab with Cl, CO and an adatom, a finer k-mesh than the energies' moved an energy of adsorption by up to 0.01 eV (0.6%), a wider cell (where the site was the same) by 0.04 eV (2.1%), and more held layers by 0.06 eV (3.0%), where the percentages are of those energies' mean size. The clean slab has no moment in rev-vdW-DF2, but r²SCAN+rVV10 has a magnetic state that is 3 meV an atom lower, which isn't used.", "method": "Plane-wave PAW DFT in our DFT code. rev-vdW-DF2 made the structures and vibrations, from starts that learned potentials proposed, and r²SCAN+rVV10, optB88-vdW and RPBE are single points on those structures. optB88-vdW is close kin to rev-vdW-DF2, so their agreement shows little. RPBE has no dispersion, so it binds large fragments too weakly, to the slab and to each other. A star marks what is adsorbed. Energies are electronic, with no zero-point energy unless they say so. PET-MAD ran with D3 dispersion. The slab is Rh100, with its lowest 50 atoms held, in a cell of 1.57 nm² by 25 Å, with a dipole correction. Its k-mesh is 2×2 shifted for structures and 3×3 for energies, which are extrapolated from a Gaussian smearing of 0.2 eV. Each energy had a search for lower electronic states. rev-vdW-DF2's also tested for a magnet, and the other methods have spin only where it found one. In a bond or a structure the slab's atoms are marked (s) and the layer's (l), and z is from the slab's highest atom under the layer alone. Atoms count as bonded within 1.22 times the sum of their covalent radii plus 0.1 Å, and hollows of different stacking aren't told apart. Wavenumbers are with the slab held still, so by the reduced mass the stretch of a bond to one of its atoms is too low, by up to about half where that atom is much the lighter. The layer is held still too, so the stretch of a heavy atom's bond to one of its light atoms can be several times too low. The layer's copies are spectators, and whatever the equation names is added to them. Every structure has that same count, which stay whole on the slab but are arranged anew, and its energy is taken against the layer alone, as its own search arranged it, which needn't be the lowest way. What is added can squeeze the spectators into the rest of a small cell, which can cost more than on a wide face at this coverage. Only a metal atom that is added, bare or in a complex, may bond to spectators, and not if one of its ligands is their like. Any other bond to one counts as another species, and so as another step. Whether such a layer would form, or last at a process's temperature, isn't tested here. Each reactant and product is at its lowest found, in a cell of its own with the whole layer. But Rh(CH2CHCHCH2)(Cp)* was sought by landing the free molecule, so a lower form may lie behind a barrier. A path may pass through such a form, and the values still count from the given one.", "the_layer_alone_in_rev-vdW-DF2": {"copies_by_their_bonds": {"C to 3 Rh": 9, "C to 1 Rh": 3}}, "search": "The learned potential PET-MAD began 32 scans, tried tops in 64 further arrangements of the spectators, and refined the lowest. DFT tried 3 of its lowest paths, and a lower one may exist. Moves between sites, of the spectators too, are taken to be faster than the step.", "known_errors": ["Against 15 barriers of small molecules on Ru, Rh, Ir and NiAl, derived from measurements (three are those of functionals that match molecular beams, one of them RPBE), the mean absolute error was 0.41 eV (46% of the mean size) in rev-vdW-DF2, 0.50 (55%) in r²SCAN+rVV10, 0.35 (39%) in optB88-vdW and 0.16 (18%) in RPBE. On average rev-vdW-DF2 put the 7 from the gas 0.56 eV (77%) too low, the 5 splittings on the surface 0.29 eV (31%) too low and the 3 recombinations 0.28 eV (22%) too high. In rev-vdW-DF2, 29 differences between them of over 0.2 eV (0.87 on average) were 58% off, and 86% had the right sign. So rev-vdW-DF2 missed our pass mark (0.2 eV and 25%, with differences under 50% off and 85% right in sign). RPBE met it. Trends between faces are barely tested. No measured case had a halogen, a precursor or a large ligand, or was on Mo or a silicide.", "In all 26 whole reactions that were checked against tabulated enthalpies (of metal halides, carbonyls and RuO₄), all four methods put the way from the gaseous precursor to the film too far uphill, by a mean 1.6 to 1.9 eV a molecule (47% to 57% of the mean size). Their spread doesn't show this error, and how it's shared among the steps is unknown.", "That check is of clean faces. Among spectators only two values were checked, water's binding among O on Ru and CO's barrier to burning among O on Rh (with 0.44 of a layer, against the measured 0.5), and the mean absolute error was 0.18 eV (20% of the mean size) in rev-vdW-DF2, 0.33 (37%) in r²SCAN+rVV10, 0.18 (21%) in optB88-vdW and 0.27 (30%) in RPBE. These are too few for a pass.", "A lower arrangement may exist. A fragment that is no step's reactant has seldom had such a start.", "Of 161 random states and tops on covered faces, a search twice as long from another seed found one lower by over 0.1 eV for 29 (18%), by 1.12 eV at most, and only a higher one for 25. It found one for 1 of the 2 that had none.", "In 14 random cases with no spin in the narrower cells, VASP's r²SCAN+rVV10 gave the saddles' heights over their two ends within 0.008 eV of this program's on average (1.0% of their mean size), and 0.04 eV at worst."], "outcome": "The top is a saddle that was converged on DFT's forces, with a negative curvature along its mode. DFT relaxations from its two sides gave the structures before and after it. Those could stop at 0.05 eV/Å, so either may be a shelf and no true minimum.", "top_above_the_reactants_eV": {"covered": {"rev-vdW-DF2": 0.12, "r²SCAN+rVV10": 0.13, "optB88-vdW": -0.02, "RPBE": -0.04, "range": "0.17 eV, of values near zero (0.15 eV without RPBE)"}, "clean": {"rev-vdW-DF2": 0.0, "r²SCAN+rVV10": 0.0, "optB88-vdW": -0.02, "RPBE": -0.03}}, "top_above_the_free_molecule_eV": {"covered": {"rev-vdW-DF2": -2.4, "r²SCAN+rVV10": -3.02, "optB88-vdW": -2.48, "RPBE": 1.12, "range": "4.14 eV, 184% of their mean size (0.62 eV without RPBE)", "signs": "differ, but only by RPBE's"}, "clean": {"rev-vdW-DF2": -2.83, "r²SCAN+rVV10": -3.29, "optB88-vdW": -2.82, "RPBE": -0.6}}, "rise_of_the_top_from_the_clean_face_eV": {"rev-vdW-DF2": 0.44, "r²SCAN+rVV10": 0.26, "optB88-vdW": 0.34, "RPBE": 1.72, "range": "1.46 eV, 212% of their mean size (0.18 eV without RPBE)", "signs": "agree"}, "entrance": "PET-MAD pressed the molecule through the layer onto the slab and lifted it off in several ways, and DFT relaxed only the highest point of the lowest one or two, with the height of its centre held and springs that keep its bonds from stretching far, which can raise it. A point whose layer then moved by over 0.8 Å is passed over, so the easiest way in may be lower. It lay 2.6 Å from the slab, and at -0.38 eV against the free molecule in rev-vdW-DF2. So no clear barrier over the gas was seen, but the potential may hide one further in. The layer moved by up to 0.5 Å in that relaxation, so a point further in may lie higher.", "rates": {"about": "By transition-state theory, at kT/h over the highest in free energy of the top and the two sides, with no tunnelling, diffusion or count of equivalent paths. Where two fragments meet, a constant is per site, and is to be multiplied by both coverages. The adsorbate's atoms vibrate harmonically on a rigid slab, with imaginary modes and those under 50 cm⁻¹ raised to that, which understates the entropy of what is loosely bound. They leave out the layer's own vibrations and the entropy of its arrangements. The products apart have no energy here, so no rise to them is counted.", "°C": [200, 300, 400], "forward": {"rev-vdW-DF2_zero_point_change_to_the_top_eV": -0.04, "rev-vdW-DF2_prefactor_over_the_top_at_300_°C_per_s": "7.5e+12", "log10_rate_constant_per_s": {"rev-vdW-DF2": [12.0, 12.2, 12.3], "r²SCAN+rVV10": [11.9, 12.1, 12.2], "optB88-vdW": [13.0, 13.1, 13.1], "RPBE": [13.0, 13.1, 13.1], "range": [1.1, 1.0, 0.9], "range_without_RPBE": [1.1, 1.0, 0.9]}}, "from_the_gas": {"about": "Of an ideal gas that is trapped at every collision, and then either leaves or takes this step, on 15 sites a nm². It assumes a free way to where the path begins, which may be a ready hole in the layer, so the real chance may be orders of magnitude lower.", "collisions_per_site_and_s_at_10_Pa": [5400.0, 4900.0, 4500.0], "log10_chance_per_collision_if_the_way_in_is_free": {"rev-vdW-DF2": [0.0, 0.0, 0.0], "r²SCAN+rVV10": [0.0, 0.0, 0.0], "optB88-vdW": [0.0, 0.0, 0.0], "RPBE": [-19.2, -16.8, -15.0], "range": [19.2, 16.8, 15.0], "range_without_RPBE": [0.0, 0.0, 0.0]}}}, "in_rev-vdW-DF2": {"apart": {"Rh(CH2CHCHCH2)(Cp)*": "Rh to 3 Rh; C to 1 Rh (×5)"}, "along_the_path": {"before": {"eV_against_the_top_on_the_structures_mesh": 0.0, "parting_Rh1–C14_Å": 2.46, "bonded": "Rh to 3 Rh; C to 1 Rh (×5)"}, "top": {"eV_against_the_top_on_the_structures_mesh": 0.0, "parting_Rh1–C14_Å": 2.55, "bonded": "Rh to 3 Rh; C to 1 Rh (×5)"}, "after": {"eV_against_the_top_on_the_structures_mesh": -0.52, "parting_Rh1–C14_Å": 3.68, "bonded": "Rh to 3 Rh; C to 1 Rh (×5)"}}, "at_the_top": {"bonds_to_the_slab_Å": {"Rh1–Rh(s)": [2.63, 2.63, 2.77], "C12–Rh(s)": [2.21], "C14–Rh(s)": [2.1], "C16–Rh(s)": [2.21], "C18–Rh(s)": [2.22], "C20–Rh(s)": [2.22]}, "own_bonds_Å": {"Rh1–C2": 2.2, "Rh1–C5": 2.17, "C2–C5": 1.41, "Rh1–C7": 2.17, "C5–C7": 1.43, "Rh1–C9": 2.2, "C7–C9": 1.41, "C12–C14": 1.48, "Rh1–H15": 1.9, "C14–H15": 1.14, "C14–C16": 1.48, "C16–C18": 1.43, "C12–C20": 1.43, "C18–C20": 1.48}, "bader_charge_e": 0.49, "bader_charges_e": {"Rh1": 0.3, "C2": -0.09, "C5": -0.05, "C7": -0.05, "C9": -0.09, "C12": -0.08, "C14": -0.12, "C16": -0.08, "C18": -0.08, "C20": -0.08}, "work_function_eV": {"the_layer_alone": 6.87, "with_it": 5.76}, "wavenumbers_cm-1": "28i 59 88 99 123 128 142 153 200 289 305 308 324 342 363 400 439 560 580 592 724 737 753 759 819 824 861 873 889 912 918 923 951 953 962 978 1015 1040 1046 1053 1106 1182 1184 1217 1246 1296 1344 1352 1369 1422 1476 1478 2442 3040 3045 3089 3091 3098 3099 3139 3140 3148 3149", "to_the_nearest_spectators_Å": ["H3–O(l) 2.35", "H10–O(l) 2.36", "H10–O(l) 2.39"], "structure_Å": "Rh1 0.00 0.00 2.03; C2 0.36 1.42 3.68; H3 0.95 2.31 3.48; H4 0.75 0.77 4.47; C5 -1.01 1.41 3.34; H6 -1.48 2.31 2.93; C7 -1.72 0.17 3.34; H8 -2.74 0.14 2.93; C9 -1.05 -1.02 3.68; H10 -1.53 -1.98 3.48; H11 -0.30 -1.04 4.47; C12 3.57 -0.70 2.03; H13 3.74 0.30 2.44; C14 2.21 -1.28 1.98; H15 1.51 -0.87 2.78; C16 2.39 -2.74 2.03; H17 1.61 -3.39 2.44; C18 3.79 -3.04 2.06; H19 4.22 -3.96 2.46; C20 4.53 -1.76 2.06; H21 5.54 -1.67 2.46; Rh(s) 1.63 -0.94 -0.01; Rh(s) 0.31 1.38 -0.19; Rh(s) -1.04 -0.96 -0.19; Rh(s) 4.37 -0.97 -0.01; Rh(s) 3.03 -3.30 -0.01; O(l) 3.06 2.75 2.54; O(l) -0.86 -4.03 2.54; O(l) -3.64 -2.62 2.57"}}, "notes": ["Where a top lies below the reactants or the products, the barrier is only the rise to the higher of those.", "In RPBE the reactant lies above the free molecule at this structure, so barriers and rates from that state mean little there."], "doubts": ["Some of these results are doubtful; see the notes after them."], "notes_on_the_results": {"doubts": ["Rh(CH2CHCHCH2)(Cp)* has a ring that lies on the surface, and holds its Rh by only one carbon, so it's well on the way to splitting.", "Rh(CH2CHCHCH2)(Cp)* on the clean face has a ring that lies on the slab, and holds its Rh by only one carbon, so it's well on the way to splitting.", "In rev-vdW-DF2 2 of 5 starts of Rh(CH2CHCHCH2)(Cp)* on the clean face didn't stay as they were. The lowest of those became Rh(CH2CHCHCH2)* + (Cp)*, 0.44 eV below the given state, which may be short-lived."]}, "run_times": ["a search for a fragment's layers with the learned potential PET-MAD (162 atoms): 3,281 s on 16 vCPUs (AMD EPYC).", "anneals by molecular dynamics, and relaxations with a learned potential, and not DFT (124 atoms): 139 s on one shared H100.", "relaxations with a learned potential, and not DFT (124 atoms): 2 s on one shared H100.", "rev-vdW-DF2 relaxation of a slab in our DFT code, 4 runs (124 atoms): 182 to 451 s each on 16 vCPUs (AMD EPYC, Intel Xeon).", "rev-vdW-DF2 single point on a slab in our DFT code, with a search for lower electronic states, 3 runs (124 to 145 atoms): 210 to 1,522 s each on 16 vCPUs (Intel Xeon).", "a search for a fragment's poses with the learned potential PET-MAD (121 atoms): 1,165 s on 16 vCPUs (AMD EPYC).", "a search for a step's saddles with the learned potential PET-MAD, 2 runs (121 to 145 atoms): 1,435 to 2,222 s each on 16 vCPUs (AMD EPYC, Intel Xeon).", "a search for a fragment's poses among spectators with the learned potential PET-MAD (145 atoms): 1,540 s on 16 vCPUs (Intel Xeon).", "rev-vdW-DF2 search for a saddle and its ends in our DFT code, with the learned potential PET-MAD choosing the steps (145 atoms): 2,290 s on 16 vCPUs (Intel Xeon).", "r²SCAN+rVV10 single point on a slab in our DFT code, with a search for lower electronic states, 2 runs (124 to 145 atoms): 400 to 574 s each on 16 vCPUs (AMD EPYC).", "optB88-vdW single point on a slab in our DFT code, with a search for lower electronic states, 2 runs (124 to 145 atoms): 140 to 226 s each on 16 vCPUs (AMD EPYC).", "RPBE single point on a slab in our DFT code, with a search for lower electronic states, 2 runs (124 to 145 atoms): 93 to 101 s each on 16 vCPUs (AMD EPYC).", "rev-vdW-DF2 force constants of an adsorbate by finite differences in our DFT code, 4 runs (145 atoms): 1,087 to 3,903 s each on 16 vCPUs (AMD EPYC, Intel Xeon)."]}